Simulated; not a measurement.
{"formula": "Cu2ZnSiS4", "space_group": "Pc", "property": "point defect", "of": {"defect": "Mg on Cu's site", "site": ["Cu", "2a", 0, 0.1542, 0]}, "method": {"name": "r²SCAN supercell at one k-point, searched from several starting structures in PBEsol, corrected for its size, and set against HSE06's band edges", "program": "VASP 6.6.1, with our DFT code for the band edges and the permittivity, and pydefect 0.10.1 for the correction", "known_error": "Twenty donors' levels were 0.15 eV from measured ones on average, but the seven deeper than 0.1 eV were 0.4 off and the worst 1.4; formation energies were 0.5 eV off for Schottky and Frenkel pairs, nearly all in halides, and a like calculation of neutral oxygen vacancies was 0.8 eV off."}, "notes": ["Charges from +1 to −1 were calculated, in a supercell of 64 atoms whose images lie 11.5 Å apart. There, at one mean-value k-point, away from Γ, VASP relaxed eleven defect structures with PBEsol, and then, with r²SCAN, the best at each charge that the defect held. A relaxation stops, often at its first step in the second functional, once it is predicted to gain under 4 meV more in the first or 8 meV in the second, and that gain is counted. One that runs out of steps may have up to 50 meV left. The size correction (after Kumagai and Oba) uses a static permittivity of 8.5 to 9.0 by axis. Of two sites it is on the one that is lowest at a charge of +1, by 0.06 eV in PBEsol. Its other charges were started only there, and on another site its levels may differ.", "This Mg has its usual valence at a charge of +1, so at −1 the last electrons may be trapped on the host's atoms beside it, or lie in its own 3s shell. Only the nearest neighbours are listed, so longer bonds may be left out. HSE06 often makes so wide a gap too narrow, by a few tenths of an eV or, in the widest, by over 2 eV, so levels may lie further from one edge or both than is given, and one just inside the true gap may be missed. The edges' error also passes into the formation energies of charged states, and of those with a shallow or localised carrier.", "The remaining notes are on the crystal's structure and ground state.", "r²SCAN puts Cu's and Ag's filled d levels too high, so such a compound's gap is typically 0.6 to 1.1 eV too narrow, and can close."], "caution": "Some of these results are doubtful; see the notes after them.", "structure": {"cell": {"a": 6.112, "b": 6.368, "c": 9.575, "beta": 129.64}, "sites": [["Cu", "2a", 0, 0.1542, 0], ["Cu", "2a", 0.2458, 0.329, 0.7508], ["Zn", "2a", 0.747, 0.3254, 0.2467], ["Si", "2a", 0.5033, 0.1732, 0.499], ["S", "2a", 0.1566, 0.175, 0.5034], ["S", "2a", 0.3762, 0.3297, 0.2586], ["S", "2a", 0.6209, 0.1424, 0.9947], ["S", "2a", 0.8625, 0.3263, 0.7397]], "relaxed_in": "r²SCAN", "starting_structure": "a calculated one from the Materials Project"}, "values": {"host_band_gap_eV": 3.05, "stable_charges": [1, -1], "further_charges_may_be_stable": true, "transition_levels": [{"charges": "+1/-1", "above_valence_band_eV": 2.59, "below_conduction_band_eV": 0.46}], "formation_energy_with_fermi_level_at_valence_band_top_eV": {"+1": -0.41, "-1": 4.78}, "formation_energy_with_fermi_level_in_mid_gap_eV": 1.12, "growth_for_these_energies": {"favours_the_defect": "most", "chemical_potentials_from_elements_at_0_K_eV": {"Mg": -2.44, "Cu": -0.07}, "in_equilibrium_with": ["solid Cu₄Si from our own calculations", "solid SiS₂ from the Materials Project", "solid ZnS from the Materials Project", "solid Mg₂SiS₄ from the Materials Project"]}}, "ground_state": {"method": "r²SCAN", "program": "our DFT code", "energy_above_hull_meV_per_atom": 0, "magnetic_order": "none"}, "notes_on_the_results": {"notes": ["Aligned by the mean electrostatic potential, HSE06's valence-band top lies 0.75 eV below r²SCAN's, and its conduction-band bottom 0.15 eV above r²SCAN's, whose gap is 2.15 eV with the supercell's settings. Unless it is said below, a deep level stays put while those edges move, so its depth changes by that edge's shift.", "The level (+1/−1) takes more than one electron at once, but there the charge 0 lies 0.09 eV higher with its electron self-trapped (and its self-interaction taken out), so near that a negative U isn't shown.", "At a charge of +1, it has 4 S at 2.40 to 2.43 Å, where Cu had 4 S at 2.29 to 2.33 Å. At a charge of −1, it has 4 S at 2.36 to 2.48 Å, where Cu had 4 S at 2.29 to 2.33 Å, and one S atom has moved 1.1 Å towards the defect's site.", "The following capture's numbers are only for information, and aren't settled, since one of its two states is never stable. At a charge of 0 the defect can capture a hole from the valence-band top, which frees 2.68 eV. The atoms then move, by 3.2 amu^½ Å in mass-weighted distance, and give 0.68 eV to phonons, so the emission peaks at 2.01 eV. Of that relaxation, 0.06 eV is the correction for the cell's size, mostly for the ions' polarisation beyond it. The motion and its forces are only those within the cell. By the forces that set off that motion, the phonons' mean energy is 33 meV, and so the Huang–Rhys factor is 20. That makes the band 0.35 eV wide at half its height in the cold, and 0.47 eV at 300 K. The two states' parabolas cross 1.5 eV up, which is the classical barrier to capture without light. Any error in HSE06's gap passes into these energies. This capture is at the level (+1/0), 2.68 eV above the valence-band top and 0.37 eV below the conduction-band bottom. That isn't among the levels above, since the state at a charge of 0 misses being stable by 0.09 eV where it comes nearest. In that state the electron traps itself. 25% of its orbital is on one Si, with 37% in all on three S nearby. The Si's 4 bonds to S, of 2.14 Å, lengthen by between 0.07 and 0.14 Å. The Si moves 0.20 Å relative to those neighbours.", "With the Fermi level at the valence-band top, the formation energy is 2.27 eV at a charge of 0. By these runs that charge is never stable.", "With the Fermi level less than 0.41 eV above the valence-band top its energy is below zero, so it would form until it had pushed the Fermi level back."]}, "run_times": {"this_property": ["Our DFT code, r²SCAN single point (16 atoms, 36 k-points): 18 s on 4 vCPUs (Intel Xeon Platinum 8488C).", "Our DFT code, HSE06 single point with band energies (16 atoms, 36 k-points, bands at 3 k-points): 1.7 min on 16 vCPUs (AMD EPYC).", "Our DFT code, r²SCAN single point with band energies (16 atoms, 64 k-points, bands at 4 k-points): 24 s on 4 vCPUs (AMD EPYC).", "Our DFT code, r²SCAN DFPT Γ-point phonons, permittivity and Born charges with their ground state (16 atoms, 54 k-points, further k-points of its own for the field's response): 7.7 min on 4 vCPUs (Intel Xeon Platinum 8259CL).", "pydefect, finite-size charge corrections, 18 runs: 2 to 3 s each on 4 vCPUs (AMD EPYC), summing to 37 s.", "Its runs, timed or not, include those on the perfect crystal, and any on an element, but not those behind its hull of competing phases."]}}